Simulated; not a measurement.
{"formula": "KV2O4(IO3)3", "space_group": "Ima2", "property": "relaxed structure and ground state", "method": {"name": "vdW-DF-cx", "program": "VASP 6.6.1", "in_general": "The crystal is relaxed with density functional theory in VASP, a plane-wave PAW code, using vdW-DF-cx, a nonlocal van der Waals functional, with spin. DFT starts from a learned potential's guess (PET-MAD or PET-OMat) where that lies near the starting structure, and from the starting structure too where the guess goes far. A few collinear magnetic orders are tried wherever a moment survives, and the relaxation keeps the starting symmetry unless such an order lowers it. All this is at 0 K, for perfectly ordered crystals, without zero-point energy, spin–orbit coupling or a Hubbard U. VASP gives the energies, forces and stresses, and our own optimiser moves the atoms and the cell, with the stress corrected for the finite cutoff."}, "structure": {"cell": {"a": 13.809, "b": 10.158, "c": 7.843}, "sites": [["K", "4b", 0.25, 0.1105, -0.0258], ["V", "8c", 0.1283, 0.0195, 0.4535], ["I", "4b", 0.25, 0.7272, 0.2142], ["I", "8c", 0.0078, 0.2513, 0.2148], ["O", "4a", 0, 0, 0.5085], ["O", "4b", 0.25, 0.5182, 0.8758], ["O", "4b", 0.25, 0.6565, 0.4274], ["O", "8c", 0.0346, 0.1531, 0.9034], ["O", "8c", 0.0989, 0.1122, 0.2488], ["O", "8c", 0.099, 0.6557, 0.7901], ["O", "8c", 0.1488, 0.6174, 0.1331], ["O", "8c", 0.1524, 0.1451, 0.5771]], "relaxed_in": "vdW-DF-cx", "starting_structure": "a measured one from the Crystallography Open Database", "before_relaxation": {"space_group": "Ima2", "cell": {"a": 14.136, "b": 10.201, "c": 8.064}, "sites": [["K", "4b", 0.25, 0.1102, 0], ["V", "8c", 0.1285, 0.0163, 0.4576], ["I", "4b", 0.25, 0.7178, 0.2138], ["I", "8c", 0.0088, 0.2446, 0.2306], ["O", "4a", 0, 0, 0.5167], ["O", "4b", 0.25, 0.5158, 0.8722], ["O", "4b", 0.25, 0.6489, 0.4195], ["O", "8c", 0.0384, 0.1574, 0.9034], ["O", "8c", 0.0968, 0.111, 0.2551], ["O", "8c", 0.0973, 0.6564, 0.8021], ["O", "8c", 0.1522, 0.6196, 0.1287], ["O", "8c", 0.1542, 0.1411, 0.5747]]}}, "values": {"volume_Å3_per_atom": 14.47, "density_g_per_cm3": 4.41, "formation_energy_eV_per_atom": -1.275, "band_gap_eV": 1.45, "least_direct_gap_eV": 1.45, "magnetic_order": "none"}, "measured": ["Measured at an unlisted temperature: a = 14.136 Å, b = 10.201 Å and c = 8.064 Å (Sun et al., Journal of the American Chemical Society, 2011; COD 4105915). The relaxed volume is 5.4% smaller. In the measured cell, the relaxed fractional coordinates put every atom within 0.18 Å of its measured place. One I atom's 3 nearest O in the measured crystal lie at a mean of 1.83 Å, and in the relaxed one the same atoms lie at a mean of 1.87 Å. Either the calculation or the measurement may be at fault, since published coordinates are often much less sure than the cell."], "notes_on_the_results": {"notes": ["Relaxed KV₂O₄(IO₃)₃: space group Ima2, 38 atoms in the primitive cell, 14.47 Å³ per atom, 4.41 g/cm³", "Neighbours: K has 10 O at 2.74 to 3.41 Å [2 more O at 3.80 Å]. V has 6 O at 1.64 to 2.23 Å [VO₆ octahedron, uneven bonds, angles 79 to 100°]. I1 has 6 O (3 at 1.82 to 1.90 and 3 at 2.47 to 2.54 Å) [IO₃ trigonal pyramid]. I2 has 3 O (1 at 1.81, 1 at 1.86 and 1 at 1.91 Å) [IO₃ trigonal pyramid]. O1 and O2 have 2 V at 1.83 Å (134 to 153° apart). O3 and O4 have 1 I at 1.81 to 1.82 Å and 1 K at 2.74 to 3.06 Å. O5 has 1 V at 1.91 Å, 1 I at 1.91 Å (V–O–I 129°) and 1 K at 3.00 Å. O6 has 2 I at 1.86 and 2.47 Å and 1 V at 2.23 Å. O7 has 1 I at 1.90 Å and 1 V at 2.00 Å (I–O–V 139°). O8 has 1 V at 1.64 Å and 2 K at 2.94 and 3.41 Å. The shortest V–V distance is 3.36 Å.", "Formation energy: −1.275 eV per atom, from bcc K (space group Im-3m), bcc V (space group Im-3m), solid I₂ (space group Cmce) and O₂ molecules.", "Magnetism: no moments survive from a start with parallel spins.", "Band gap (vdW-DF-cx): 1.45 eV, direct, at the zone-boundary point k = (1, 0, 0). Here k is in the reciprocal axes of the conventional cell."]}, "run_times": {"this_calculation": ["The learned potential PET-OMat, first guess at the structure, which DFT may not use (38 atoms): 9 s on 4 vCPUs (Intel Xeon).", "VASP, vdW-DF-cx single point, 2 runs (38 atoms): 8.8 min (45 k-points) and 21 min (16 k-points, spin-polarised, light settings) on 32 vCPUs (Intel Xeon).", "The learned potential PET-OMat, finite-difference Hessian to precondition DFT's relaxation (38 atoms): 18 s on 4 vCPUs (Intel Xeon).", "VASP, vdW-DF-cx relaxation (38 atoms, 16 k-points, 7 steps): 26 min on 32 vCPUs (Intel Xeon).", "VASP, vdW-DF-cx single point with band energies (38 atoms, 3×3×3 k-mesh, bands at 41 k-points): 12 min on 32 vCPUs (Intel Xeon).", "Together these used 37 vCPU-hours."]}}